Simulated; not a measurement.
{"formula": "HfTi3Zn8", "space_group": "P3m1", "property": "plasma frequency and Fermi velocity", "method": {"name": "r²SCAN", "program": "The DFT code and BoltzTraP2 26.3.1", "known_error": "In our tests on 28 metals, its plasma frequencies missed the measured ones by 13% in the median and were mostly too high, most of all in the magnets Fe and FeSn, at 1.7 and 2.6 times the measured."}, "notes": ["BoltzTraP2 interpolated the bands from 348 irreducible k-points. The sums over the Fermi surface are at 300 K, without spin–orbit coupling. The plasma frequency is Drude's, unscreened. All electrons are taken to have one mean free path λ, which isn't calculated. Correlations that make electrons heavier are left out.", "These are the figures of the magnetic order that is given, and can change much with that order.", "The remaining notes are on the crystal's structure and ground state.", "r²SCAN can give a metal moments that are too large, or that the real one lacks, and can choose the wrong order."], "structure": {"cell": {"a": 5.062, "c": 8.173}, "sites": [["Hf", "1a", 0, 0, 0], ["Ti", "1a", 0, 0, 0.3721], ["Ti", "1b", "1/3", "2/3", 0.5003], ["Ti", "1b", "1/3", "2/3", 0.8652], ["Zn", "1c", "2/3", "1/3", 0.436], ["Zn", "1c", "2/3", "1/3", 0.9348], ["Zn", "3d", 0.4953, 0.5047, 0.1874], ["Zn", "3d", 0.8378, 0.1622, 0.6829]], "relaxed_in": "r²SCAN", "starting_structure": "a calculated one from the Alexandria database"}, "values": {"plasma_frequency_eV": 3.41, "rms_fermi_velocity_1e5_m_per_s": 3.75, "resistivity_times_mean_free_path_1e-16_ohm_m2": 16.9, "lowest_plasma_frequency_eV": 3.18, "highest_plasma_frequency_eV": 3.82, "resistivity_times_mean_free_path_along_best_axis_1e-16_ohm_m2": 12.8, "resistivity_times_mean_free_path_along_worst_axis_1e-16_ohm_m2": 20.1, "spin_polarisation_of_current_percent": -4}, "ground_state": {"method": "r²SCAN", "program": "dft", "energy_above_hull_meV_per_atom": 0, "magnetic_order": "ferromagnetic"}, "notes_on_the_results": {"notes": ["The plasma frequency is 3.18 eV in the ab plane and 3.82 along c, with a root mean square of 3.41.", "The resistivity times λ is 20.1 × 10⁻¹⁶ Ω m² in the ab plane and 12.8 along c, with a harmonic mean of 16.9.", "The mean plasma frequency is 2.37 eV for the majority spin and 2.45 eV for the minority spin, which add in squares. In these sums the two spins have 0.23 and 0.24 states per eV and atom, with root-mean-square velocities of 3.73 and 3.77 × 10⁵ m/s. With one relaxation time, the current's spin polarisation is 4%, in favour of the minority spin."]}, "run_times": {"this_property": ["r²SCAN single point with band energies, 5 runs (12 atoms, 600 k-points, spin-polarised): from 31 s (bands at 54 k-points) to 72 s (bands at 320 k-points) on 16 vCPUs (AMD EPYC), summing to 4.0 min.", "BoltzTraP2, band interpolation and Boltzmann transport, 3 runs (12 atoms, 16 bands): from 6 s (54 irreducible k-points) to 9 s (348 irreducible k-points) on 4 vCPUs (AMD EPYC), summing to 23 s.", "Together these used 66 vCPU-minutes."]}}